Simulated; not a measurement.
{"formula": "K4As2O7", "space_group": "C2/c", "property": "spin–orbit splittings at the band edges", "method": {"name": "r²SCAN with spin–orbit coupling", "program": "dft", "known_error": "In our tests on 11 semiconductors with no atom heavier than tellurium, r²SCAN's split-off energies were typically 5% under the measured ones (in Carrier and Wei, arXiv:cond-mat/0403409), while its gaps are usually too narrow, and its spin splittings have had only one test against measurement (Sakano et al., arXiv:1205.3005)."}, "notes": ["The bands, and so the gap, were made self-consistent with spin–orbit coupling, with no atom moved.", "The crystal has an inversion, which with time reversal keeps every level twofold, so no band's spins are split.", "Coordinates of k are in the reciprocal axes of the conventional cell.", "The remaining notes are on the crystal's structure and ground state.", "The gap in r²SCAN is typically 20 to 30% too narrow, by our tests."], "caution": "The crystal's structure or ground state is in some doubt; see the notes after the results.", "values": {"r²SCAN_gap_without_the_coupling_eV": 4.31, "r²SCAN_gap_with_the_coupling_eV": 4.31, "valence_top_at": "near k = (0.39, 0, 0.33)", "conduction_bottom_at": "Γ", "valence_spin_splitting_meV": 0, "valence_spin_splitting_coefficient_α_eV_Å": 0, "conduction_spin_splitting_meV": 0, "conduction_spin_splitting_coefficient_α_eV_Å": 0}, "structure": {"cell": {"a": 6.489, "b": 11.19, "c": 13.191, "beta": 95.2}, "sites": [["K", "8f", 0.1551, 0.1927, 0.3751], ["K", "8f", 0.2025, 0.4667, 0.8998], ["As", "8f", 0.1455, 0.1358, 0.8545], ["O", "4e", 0, 0.9407, 0.25], ["O", "8f", 0.0277, 0.161, 0.5612], ["O", "8f", 0.1826, 0.4689, 0.1056], ["O", "8f", 0.2505, 0.2581, 0.8089]], "relaxed_in": "r²SCAN", "starting_structure": "a guess, made by putting other elements into another crystal's structure, and relaxing or resizing it with learned potentials"}, "ground_state": {"method": "r²SCAN", "program": "dft", "energy_above_hull_meV_per_atom": 0, "magnetic_order": "none"}, "notes_on_the_results": {"notes": ["Without the coupling, neither edge is a threefold level that lies clear of the other bands, so no split-off energy is given.", "The remaining notes are on the crystal's structure and ground state.", "Learned potentials relaxed some other structures of this formula and put them higher, and DFT didn't calculate them, so one may still be lower."]}, "run_times": {"this_property": ["r²SCAN+SOC single point with band energies (26 atoms, 24 k-points, with a search for the band edges over many further k-points): 37 s on 16 vCPUs (Intel Xeon)."]}}